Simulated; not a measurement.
{"formula": "SrGe3S4", "space_group": "Pm", "property": "Seebeck coefficient against doping and temperature", "of": {"carriers": "holes"}, "method": {"name": "Boltzmann equation at a constant relaxation time, on r²SCAN's bands with spin–orbit coupling", "program": "The DFT code and BoltzTraP2 26.3.1", "known_error": "In our tests on 18 doped crystals with gaps under 1 eV in r²SCAN, it missed 76 measured coefficients by 24 μV/K in the median, and nine in ten by under 100. Our checks add no k-points between the lines that a note describes, so a value can occasionally be off by several times what they show, above all where many bands cross near an edge, as in a supercell."}, "notes": ["Each mass is that of one parabolic band with as many holes and the same conductivity or Seebeck coefficient. Those are of the holes alone, and count the undoped crystal's own among them.", "The values without an axis are for grains of all orientations side by side. In so low a symmetry the axes are the conductivity's principal ones, which are found anew at each doping and temperature.", "While one sign of carrier conducts, the coefficient depends on how the relaxation time changes with energy, and not on its length. The second set of values has scattering in proportion to the density of states, which in doped crystals missed measurements by more, nearly always falling short, and sometimes had the wrong sign.", "The highest power factor is sought among the dopings of 10¹⁷ to 10²¹ per cm³ that give the coefficient the carriers' own sign, and leave the Fermi level within 0.5 eV of the gap.", "Doping only moves the Fermi level in the static crystal's bands, which is crude at 10²¹ per cm³. Phonon drag and polarons are left out, and whether the crystal can be so doped or so heated isn't calculated."], "caution": "Some of these results are doubtful; see the notes after them.", "values": {"net_doping_per_cm3": [1e+18, 1e+19, 1e+20, 1e+21], "seebeck_coefficient_microvolt_per_K": {"300 K": [563, 366, 174, 33], "600 K": [635, 437, 241, 68], "900 K": [411, 476, 282, 104]}, "seebeck_coefficient_with_scattering_by_density_of_states_microvolt_per_K": {"300 K": [540, 344, 162, 17], "600 K": [611, 415, 219, 35], "900 K": [-53, 431, 249, 55]}, "seebeck_coefficient_by_axis_microvolt_per_K": {"best conducting": {"300 K": [576, 378, 183, 36], "600 K": [642, 444, 246, 73], "900 K": [385, 482, 289, 111]}, "second": {"300 K": [565, 367, 175, 32], "600 K": [636, 438, 241, 64], "900 K": [416, 474, 279, 96]}, "third": {"300 K": [516, 319, 136, 21], "600 K": [597, 399, 207, 55], "900 K": [560, 447, 253, 98]}}, "conductivity_over_relaxation_time_1e18_per_ohm_m_s": {"300 K": [0.026, 0.26, 2.6, 27], "600 K": [0.027, 0.27, 2.7, 26], "900 K": [0.035, 0.27, 2.7, 25]}, "conductivity_over_relaxation_time_by_axis_1e18_per_ohm_m_s": {"best conducting": {"300 K": [0.035, 0.35, 3.7, 43], "600 K": [0.039, 0.39, 4.0, 42], "900 K": [0.055, 0.41, 4.1, 40]}, "second": {"300 K": [0.031, 0.31, 3.1, 34], "600 K": [0.032, 0.32, 3.3, 32], "900 K": [0.043, 0.32, 3.2, 30]}, "third": {"300 K": [0.011, 0.11, 0.87, 5.1], "600 K": [0.008, 0.08, 0.74, 5.0], "900 K": [0.0078, 0.068, 0.65, 4.8]}}, "undoped_seebeck_coefficient_microvolt_per_K": {"600 K": -410, "900 K": -260}, "undoped_seebeck_coefficient_with_scattering_by_density_of_states_microvolt_per_K": {"600 K": -743, "900 K": -510}, "undoped_seebeck_coefficient_by_axis_microvolt_per_K": {"best conducting": {"600 K": -463, "900 K": -299}, "second": {"600 K": -410, "900 K": -249}, "third": {"600 K": 250, "900 K": 173}}, "undoped_conductivity_over_relaxation_time_1e18_per_ohm_m_s": {"600 K": 0.00096, "900 K": 0.031}, "undoped_conductivity_over_relaxation_time_by_axis_1e18_per_ohm_m_s": {"best conducting": {"600 K": 0.0016, "900 K": 0.052}, "second": {"600 K": 0.0012, "900 K": 0.037}, "third": {"600 K": 0.00012, "900 K": 0.0036}}, "undoped_carriers_of_each_sign_per_cm3": {"600 K": 9100000000000000.0, "900 K": 3.1e+17}, "fermi_level_below_the_valence_band_top_eV": {"300 K": [-0.1, -0.04, 0.03, 0.25], "600 K": [-0.26, -0.14, -0.01, 0.24], "900 K": [-0.42, -0.25, -0.06, 0.22]}, "conductivity_mass_in_electron_masses": {"300 K": [1.1, 1.1, 1.1, 1.0], "600 K": [1.1, 1.1, 1.1, 1.1], "900 K": [1.1, 1.1, 1.1, 1.1]}, "seebeck_mass_in_electron_masses": {"300 K": [1.7, 1.7, 1.6, 1.1], "600 K": [1.5, 1.5, 1.5, 1.2], "900 K": [1.4, 1.4, 1.4, 1.3]}, "highest_power_factor_over_relaxation_time_1e10_W_per_m_K2_s": {"300 K": 8.0, "600 K": 19, "900 K": 30}, "doping_at_that_power_factor_per_cm3": {"300 K": 1e+20, "600 K": 3e+20, "900 K": 5e+20}, "seebeck_coefficient_at_that_power_factor_microvolt_per_K": {"300 K": 148, "600 K": 155, "900 K": 156}, "gap_of_these_bands_eV": 0.92}, "structure": {"cell": {"a": 4.3, "b": 3.817, "c": 10.921, "beta": 91.49}, "sites": [["Sr", "1a", 0, 0, 0], ["Ge", "1a", 0.1774, 0, 0.5161], ["Ge", "1b", 0.5338, 0.5, 0.7159], ["Ge", "1b", 0.7737, 0.5, 0.2359], ["S", "1a", 0.4273, 0, 0.2316], ["S", "1a", 0.9023, 0, 0.7154], ["S", "1b", 0.4946, 0.5, 0.9287], ["S", "1b", 0.8477, 0.5, 0.4481]], "relaxed_in": "r²SCAN", "starting_structure": "a calculated one from the Open Quantum Materials Database"}, "ground_state": {"method": "r²SCAN", "program": "dft", "energy_above_hull_meV_per_atom": 103, "magnetic_order": "none"}, "notes_on_the_results": {"notes": ["The undoped crystal's own electrons and holes change the coefficient by 10 μV/K or more up to 10¹⁸ per cm³ at 900 K, and the second set's often at heavier doping and lower temperature too. Those values hang on the gap, and on giving electrons and holes the same relaxation time. r²SCAN usually makes a gap too narrow. HSE06 gives these bands a gap of 1.19 eV.", "The bands have a gap of 0.92 eV, against a gap of 0.93 eV without spin–orbit coupling.", "Within 0.3 eV of their top, the valence bands have maxima at a point near k = (0.46, 0, −0.22) (2 valleys) and at the zone-boundary point k = (0.5, 0, 0) (one valley, 0.06 eV lower). Here k is in the reciprocal axes of the conventional cell. Valleys with a barrier of under 15 meV between them count as one. Where two bands cross, the interpolation can make the crossing look like a valley.", "The sums count the calculated bands' states within 1.2 eV of the band edges, with BoltzTraP2's limit on the Fermi function's argument (fd._FD_XMAX) set to 60. For the second set, our script finds the mean squared velocity at each energy in bins of 0.005 meV, on up to eight randomly shifted k-meshes.", "BoltzTraP2 interpolated the bands from 1,225 k-points that symmetry leaves distinct, and misses further points near the edges by about 1 meV. The crystal's lattice planes lie up to 10.9 Å apart, so each k-point near a band edge was put on a line of 16 across the zone, at right angles to those planes. As a check, the sums were repeated with lines of half as many, and with a Fourier series that is smoother from one line to the next, each time with other random shifts. That changes the given tables of Seebeck coefficients and conductivities by 1% or less, with a coefficient's size taken as at least 86 μV/K and at most 500.", "The undoped values hang on the gap, and the coefficient above all on the assumption that electrons and holes have the same relaxation time. At 600 K they hold only for a perfect crystal, since a real one's defects can outnumber so few carriers. At 300 K so few carriers cross the gap that they aren't given.", "The remaining notes are on the crystal's structure and ground state.", "At its size, the gap in r²SCAN is typically 20 to 40% too narrow, by our tests, and can be under half the real one."]}, "run_times": {"this_property": ["r²SCAN+SOC single point with band energies, 4 runs (8 atoms, 60 k-points): from 15 s (bands at 30 k-points) to 29 s (bands at 108 k-points) on 16 vCPUs (Intel Xeon), summing to 96 s.", "r²SCAN+SOC single point with band energies, 4 runs (8 atoms, 60 k-points): from 5.5 min (bands at 235 k-points) to 5.9 min (bands at 236 k-points) on 4 vCPUs (Intel Xeon), summing to 23 min.", "BoltzTraP2, band interpolation and Boltzmann transport, 3 runs (8 atoms, 12 bands): from 59 s to 1.7 min (both of those: 1,225 irreducible k-points) on 4 vCPUs (AMD EPYC), summing to 3.7 min.", "BoltzTraP2, band interpolation and search for valleys (8 atoms, 12 bands, 290 irreducible k-points): 20 s on 4 vCPUs (AMD EPYC).", "Together these used 2.2 vCPU-hours."]}}